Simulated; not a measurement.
{"formula": "K3Cu3Th2S7", "space_group": "Cmcm", "property": "relaxed structure and ground state", "method": {"name": "r²SCAN-L", "program": "VASP 6.6.1", "in_general": "The crystal is relaxed with density functional theory in VASP, a plane-wave PAW code, using r²SCAN-L, a meta-GGA functional that takes the density's Laplacian in place of the orbitals' kinetic energy, with spin. DFT starts from a learned potential's guess (PET-MAD or PET-OMat) where that lies near the starting structure, and from the starting structure too where the guess goes far. A few collinear magnetic orders are tried wherever a moment survives, and the relaxation keeps the starting symmetry unless such an order lowers it. All this is at 0 K, for perfectly ordered crystals, without zero-point energy, spin–orbit coupling, a Hubbard U or long-range dispersion forces. VASP gives the energies, forces and stresses, and our own optimiser moves the atoms and the cell, with the stress corrected for the finite cutoff. With moments it converges badly in VASP at these settings. In our tests on 16 small magnets a tenth of its runs failed, and only four crystals had a result after four or more hours on 16 CPUs. Four elements that it doesn't take here converged in it to energies that seem too low by over 0.1 eV per atom, and a compound could do the same.", "caveats": ["In our tests this functional took one or more elements, which it isn't run on, to energies that seem too low by over 0.1 eV per atom. A compound could do the same.", "Its structure was published in Pbcn, which lies within 0.1 Å of Cmcm, the group used here."]}, "notes": ["Thorium has no stable isotope, so this crystal is radioactive."], "structure": {"cell": {"a": 4.055, "b": 14.123, "c": 24.653}, "sites": [["K", "4c", 0, 0.068, 0.25], ["K", "8f", 0, 0.4543, 0.562], ["Cu", "4c", 0, 0.3401, 0.25], ["Cu", "8f", 0, 0.2628, 0.0369], ["Th", "8f", 0, 0.191, 0.6418], ["S", "4c", 0, 0.7471, 0.25], ["S", "8f", 0, 0.1409, 0.5322], ["S", "8f", 0, 0.1807, 0.1198], ["S", "8f", 0, 0.4347, 0.1726]], "relaxed_in": "r²SCAN-L", "starting_structure": "a calculated one from the Materials Project", "before_relaxation": {"space_group": "Cmcm", "cell": {"a": 4.068, "b": 14.262, "c": 24.76}, "sites": [["K", "4c", 0, 0.0692, 0.25], ["K", "8f", 0, 0.4539, 0.5622], ["Cu", "4c", 0, 0.3406, 0.25], ["Cu", "8f", 0, 0.2633, 0.0376], ["Th", "8f", 0, 0.1908, 0.6419], ["S", "4c", 0, 0.7488, 0.25], ["S", "8f", 0, 0.1426, 0.5326], ["S", "8f", 0, 0.1825, 0.12], ["S", "8f", 0, 0.4334, 0.1726]]}}, "values": {"volume_Å3_per_atom": 23.53, "density_g_per_cm3": 4.69, "formation_energy_eV_per_atom": -1.495, "band_gap_eV": 1.55, "least_direct_gap_eV": 1.55, "magnetic_order": "none"}, "measured": ["Measured at an unlisted temperature, in space group Pbcn: a = 4.051 Å, b = 14.023 Å and c = 24.633 Å (Selby et al., Inorganic Chemistry, 2005; COD 4309517). The relaxed volume is 0.9% larger. The relaxed crystal is more symmetric than the measured one: its cell's shape differs by strains of up to 0.4%, and its atoms are displaced by up to 0.05 Å. The measured crystal has twice as many atoms in its primitive cell."], "notes_on_the_results": {"notes": ["Relaxed K₃Cu₃Th₂S₇: space group Cmcm, 30 atoms in the primitive cell, 23.53 Å³ per atom, 4.69 g/cm³", "Neighbours: K1 has 8 S (2 at 3.24, 4 at 3.36 and 2 at 3.58 Å). K2 has 7 S at 3.13 to 3.40 Å and 1 K at 3.32 Å. Cu1 has 4 S (2 at 2.33 and 2 at 2.42 Å) and 4 Th at 3.38 Å [CuS₄ tetrahedron]. Cu2 has 4 S (1 at 2.35, 1 at 2.42 and 2 at 2.44 Å), 2 Cu at 2.75 Å and 2 Th at 3.35 Å [CuS₄ tetrahedron, angles 105 to 112°]. Th has 6 S at 2.77 to 2.81 Å and 4 Cu (2 at 3.35 and 2 at 3.38 Å) [ThS₆ octahedron, angles 86 to 96°]. S1 has 2 Cu at 2.42 Å (114° apart), 2 Th at 2.81 Å and 2 K at 3.24 Å. S2 has 3 Cu (1 at 2.42 and 2 at 2.44 Å), 1 Th at 2.79 Å and 4 K (2 at 3.36 and 2 at 3.40 Å). S3 has 1 Cu at 2.35 Å, 2 Th at 2.77 Å and 3 K (2 at 3.13 and 1 at 3.58 Å). S4 has 1 Cu at 2.33 Å, 2 Th at 2.80 Å and 3 K (1 at 3.15 and 2 at 3.36 Å). The shortest K–Cu distance is 3.64 Å.", "Formation energy: −1.495 eV per atom, from bcc K (space group Im-3m), fcc Cu (space group Fm-3m), fcc Th (space group Fm-3m) and orthorhombic S₈ (space group Fddd).", "Magnetism: no moments survive from a start with parallel spins.", "Band gap (r²SCAN-L): 1.55 eV, direct, at the zone-boundary point k = (0, 1, 0). Here k is in the reciprocal axes of the conventional cell."]}, "run_times": {"this_calculation": ["The learned potential PET-MAD, first guess at the structure, which DFT may not use (30 atoms): 20 s on 4 vCPUs (AMD EPYC).", "VASP, r²SCAN-L single point, 2 runs (30 atoms): 20 min (40 k-points) and 59 min (12 k-points, spin-polarised, light settings) on 16 vCPUs (AMD EPYC).", "The learned potential PET-OMat, finite-difference Hessian to precondition DFT's relaxation (30 atoms): 11 s on 4 vCPUs (Intel Xeon).", "VASP, r²SCAN-L relaxation (30 atoms, 12 k-points, 4 steps): 28 min on 16 vCPUs (AMD EPYC).", "VASP, r²SCAN-L single point with band energies (30 atoms, 20 k-points, bands at 59 k-points): 34 min on 16 vCPUs (AMD EPYC).", "Together these used 38 vCPU-hours."]}}